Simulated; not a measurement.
{"formula": "Ag6AuBi", "space_group": "P4/mmm", "property": "Mössbauer parameters", "of": {"nucleus": "197Au"}, "method": {"name": "r²SCAN", "program": "dft", "known_error": "Those of linear gold(I) were 11 to 38% too small, and those of square-planar gold(III) up to 1.9 mm/s off, most of all where the measured one is near zero."}, "notes": ["Spin–orbit coupling is left out, which can move the gradients at and beside Au and Bi. In our tests it moved some heavy elements' by next to nothing, and Bi's in Bi₂Se₃ by over half."], "values": {"sites": {"Au": {"isomer_shift_mm_per_s": null, "quadrupole_splitting_mm_per_s": 0.39, "Vzz_1e21_V_per_m2": 3.69, "asymmetry": 0, "Vzz_axis": "along c"}}}, "structure": {"cell": {"a": 4.257, "c": 8.336}, "sites": [["Ag", "1a", 0, 0, 0], ["Ag", "1b", 0, 0, 0.5], ["Ag", "4i", 0, 0.5, 0.2331], ["Au", "1c", 0.5, 0.5, 0], ["Bi", "1d", 0.5, 0.5, 0.5]], "relaxed_in": "r²SCAN", "starting_structure": "a calculated one from the Alexandria database"}, "ground_state": {"method": "r²SCAN", "program": "dft", "energy_above_hull_meV_per_atom": 62, "magnetic_order": "none"}, "notes_on_the_results": {"notes": ["The parameters are for atoms at rest. Velocities are for the γ ray of 77.3 keV. The splitting has the sign of eQVzz, for the ground level's tabulated quadrupole moment Q of +547 mb (Stone, IAEA, INDC(NDS)-0833, 2021).", "At Au the isomer shift comes out as +1.37 mm/s.", "At Au, a coarser mesh of k-points changes the quadrupole splitting by 0.02 mm/s.", "By Löwdin's projections in the DFT code, Au's d orbitals hold 9.81 electrons, and dxy + dx²−y² − (dxz + dyz)/2 − dz² is 0.00, with z along the axis of Vzz. These counts move charge from anions to cations, so they compare only between sites with like neighbours, and to about 0.03 electron. A positive imbalance makes Vzz more positive, but uneven p orbitals, which aren't counted, often outweigh it.", "The isomer shift is against a source in Pt, from the density at the nucleus by a straight line that is fitted to the measured shifts of 12 sites. It misses those by nearly a fifth of their range, so the shift isn't given as a value."]}, "run_times": {"this_property": ["r²SCAN single point with electric field gradients (8 atoms, 2,700 k-points): 68 s on 4 vCPUs (Intel Xeon).", "r²SCAN single point with electric field gradients on a coarser k-mesh as a check (8 atoms, 1,210 k-points): 33 s on 4 vCPUs (Intel Xeon).", "r²SCAN single point (8 atoms, 576 k-points): 24 s on 4 vCPUs (AMD EPYC).", "Together these used 8.3 vCPU-minutes."]}}